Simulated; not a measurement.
{"formula": "AgZn2GaSe4", "space_group": "Pm", "property": "point defect", "of": {"defect": "Se vacancy", "site": ["Se", "1a", 0.1427, 0, 0.3367]}, "method": {"name": "r²SCAN supercell at one k-point, searched from several starting structures in PBEsol, corrected for its size, and set against HSE06's band edges", "program": "VASP 6.6.1, with our DFT code for the band edges and the permittivity, and pydefect 0.10.1 for the correction", "known_error": "Seven anion vacancies' levels were 0.6 eV from measured ones on average; formation energies were 0.5 eV off for Schottky and Frenkel pairs, nearly all in halides, and a like calculation of neutral oxygen vacancies was 0.8 eV off; those tests had no host whose gap r²SCAN closes."}, "notes": ["The remaining notes are on the crystal's structure and ground state.", "r²SCAN puts Cu's and Ag's filled d levels too high, so such a compound's gap is typically 0.6 to 1.1 eV too narrow, and can close."], "caution": "Some of these results are doubtful; see the notes after them.", "structure": {"cell": {"a": 6.748, "b": 4, "c": 7.11, "beta": 89.78}, "sites": [["Ag", "1a", 0, 0, 0], ["Zn", "1a", 0.4991, 0, 0.3402], ["Zn", "1b", 0.0354, 0.5, 0.4972], ["Ga", "1b", 0.4967, 0.5, 0.8173], ["Se", "1a", 0.1427, 0, 0.3367], ["Se", "1a", 0.6165, 0, 0.9944], ["Se", "1b", 0.1497, 0.5, 0.8144], ["Se", "1b", 0.6512, 0.5, 0.4992]], "relaxed_in": "r²SCAN", "starting_structure": "a calculated one from the Materials Project"}, "values": {"host_band_gap_eV": 0.56, "stable_charges": [2, 0], "further_charges_may_be_stable": true, "transition_levels": [{"charges": "+2/0", "above_valence_band_eV": 0.15, "below_conduction_band_eV": 0.41}], "formation_energy_with_fermi_level_at_valence_band_top_eV": {"+2": 1.59, "0": 1.89}, "formation_energy_with_fermi_level_in_mid_gap_eV": 1.89, "growth_for_these_energies": {"favours_the_defect": "most", "chemical_potentials_from_elements_at_0_K_eV": {"Se": -0.63}, "in_equilibrium_with": ["the phases into which the crystal would decompose, in its place", "elemental Ag", "solid ZnSe from the Materials Project", "solid AgGaSe₂ from the Materials Project", "solid ZnGa₂Se₄ from the Materials Project"]}, "opposite_growth": {"chemical_potentials_from_elements_at_0_K_eV": {"Se": 0.0}, "in_equilibrium_with": ["the phases into which the crystal would decompose, in its place", "elemental Se"], "adds_to_formation_energy_eV": 0.63}}, "ground_state": {"method": "r²SCAN", "program": "our DFT code", "energy_above_hull_meV_per_atom": 57, "magnetic_order": "none"}, "notes_on_the_results": {"notes": ["Charges from +2 to 0 were calculated, in a supercell of 48 atoms whose images lie 9.8 Å apart. There, at one mean-value k-point, away from Γ, VASP relaxed eleven defect structures with PBEsol, and then, with r²SCAN, the best at each charge that the defect held. A relaxation stops, often at its first step in the second functional, once it is predicted to gain under 4 meV more in the first or 8 meV in the second, and that gain is counted. One that runs out of steps may have up to 50 meV left. The size correction (after Kumagai and Oba) uses a static permittivity taken as 10.1 to 10.2 by axis. In our DFT code's perturbation theory with r²SCAN a polar vibration is too near zero in frequency to fix the permittivity, and that vibration is taken as real and very soft. That functional gives this crystal next to no gap, so the permittivity is a rough one, from a coarse k-mesh that avoids the points of high symmetry. Of three sites it is on the one that is lowest at a charge of +2, by 0.37 and 0.98 eV in PBEsol. Its other charges were started only there, and on another site its levels may differ. Of the four sites that Se has, only three were calculated.", "Aligned by the mean electrostatic potential, HSE06's valence-band top lies 0.34 eV below r²SCAN's, and its conduction-band bottom 0.20 eV above r²SCAN's, whose gap is 0.01 eV with the supercell's settings. Since its bands meet or nearly do, r²SCAN's edges needn't be the same states as HSE06's, so whatever rests on them is rough. Unless it is said below, a deep level stays put while those edges move, so its depth changes by that edge's shift.", "The level (+2/0) takes more than one electron at once, and there the charge +1 lies at most 0.15 eV higher (which is what a free hole adds to the charge of 0), so the size of any negative U isn't known.", "At a charge of +2, its 3 nearest Zn (at first 2.41 Å away) move about 0.8 Å outwards, and its nearest Ag (at first 2.58 Å away) moves about 0.5 Å outwards. At a charge of 0, one Ag atom nearby moves 1.5 Å towards the site, and then has 3 Zn at 2.65 to 2.71 Å and 2 Se at 2.92 Å.", "These energies put the crystal 57 meV per atom above its competing phases of other formulas, so it is taken as level with them, which narrows the chemical potentials' range or fixes them.", "No run was made at a negative charge, since the search stops where PBEsol shows no level of the defect's own for more electrons, so such a state isn't ruled out. That near the valence-band top, and at so high a charge, (+2/0) may not lie in the gap at all, given the error of the correction for the cell's size.", "No growth is in equilibrium with so unstable a crystal. Its own atoms' chemical potentials are on average 0.06 eV higher than those that are used, and one element's may be many times that, which would shift the formation energies, but not the levels.", "The level (+2/0) lies inside r²SCAN's own valence band, and would leave the gap if it moved with that edge to HSE06's. Only the nearest neighbours are listed, so longer bonds may be left out.", "The remaining notes are on the crystal's structure and ground state.", "Another structure of this formula, one from the Materials Project in space group I-42m, lies 48 meV per atom below the crystal."]}, "run_times": {"this_property": ["Our DFT code, r²SCAN single point (8 atoms, 48 k-points): 13 s on 4 vCPUs (Intel Xeon).", "Our DFT code, HSE06 single point, 2 runs (8 atoms, 105 k-points): 1.8 to 2.9 min each on 16 vCPUs (Intel Xeon).", "Our DFT code, HSE06 single point with band energies (8 atoms, 105 k-points, bands at 7 k-points): 6.4 min on 16 vCPUs (Intel Xeon).", "Our DFT code, r²SCAN single point with band energies (8 atoms, 96 k-points, bands at 4 k-points): 13 s on 4 vCPUs (Intel Xeon).", "Our DFT code, r²SCAN DFPT permittivity and Born charges with their ground state (8 atoms, 48 k-points): 2.5 min on 16 vCPUs (Intel Xeon).", "Our DFT code, r²SCAN DFPT Γ-point phonons with their ground state (8 atoms, 48 k-points): 14 min on 16 vCPUs (Intel Xeon).", "pydefect, finite-size charge corrections, 10 runs: 2 to 4 s each on 4 vCPUs (AMD EPYC), summing to 24 s.", "Its runs, timed or not, include those on the perfect crystal, and any on an element, but not those behind its hull of competing phases."]}}